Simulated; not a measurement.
{"formula": "SrBiCuSe3", "space_group": "P2_1/m", "property": "refractive index and optical absorption", "method": {"name": "r²SCAN+rVV10 by independent particles, moved to HSE06's gap, without excitons, local fields, phonons or spin–orbit coupling", "program": "dft", "known_error": "In our test on PbTe, whose gap spin–orbit coupling nearly closes, this method falsely made it a solar cell of 28% efficiency."}, "notes": ["If p, d or f levels of Bi form a band edge, spin–orbit coupling mixes them, which can brighten a weak or forbidden transition, though not one that parity forbids, and can shrink the spread between polarisations.", "The onsets share the error of HSE06's gap. In our tests on 56 compounds of Tl, Pb or Bi, HSE06 without spin–orbit coupling missed the measured gap by 0.5 eV on average, and was usually too wide.", "Coordinates of k are in the reciprocal axes of the conventional cell.", "The remaining notes are on the crystal's structure and ground state.", "The ground state's two gaps alone don't show whether spin–orbit coupling has inverted the bands.", "r²SCAN+rVV10 puts Cu's and Ag's filled d levels too high, so such a compound's gap is typically 0.6 to 1.1 eV too narrow, and can close.", "With spin–orbit coupling a gap in r²SCAN+rVV10 is usually too narrow, unless the bands are inverted, so it needn't be nearer the real one than the gap without."], "caution": "Some of these results are doubtful; see the notes after them.", "structure": {"cell": {"a": 8.704, "b": 4.108, "c": 8.971, "beta": 102.7}, "sites": [["Sr", "2e", 0.1774, 0.25, 0.2408], ["Bi", "2e", 0.6671, 0.25, 0.1624], ["Cu", "2e", 0.0724, 0.25, 0.5751], ["Se", "2e", 0.1025, 0.25, 0.8668], ["Se", "2e", 0.5707, 0.25, 0.8261], ["Se", "2e", 0.7842, 0.25, 0.4894]], "relaxed_in": "r²SCAN+rVV10", "starting_structure": "a calculated one from the Alexandria database"}, "values": {"refractive_index_at_long_wavelengths": 2.95, "electronic_permittivity": 8.68, "refractive_index_at_589_nm": 3.35, "refractive_index_at_589_nm_by_polarisation": {"at 21° from a": 3.23, "along b": 3.35, "at 34° from c": 3.47}, "birefringence_at_long_wavelengths": 0.103, "birefringence_at_589_nm": 0.237, "abbe_number": null, "onset_of_direct_absorption_at_1_per_μm_eV": 2.22, "onset_above_band_gap_eV": 0.66, "onset_of_direct_absorption_at_10_per_μm_eV": 2.82, "direct_absorption_at_589_nm_per_μm": 0.58, "efficiency_of_an_ideal_solar_cell_0.5_μm_thick_by_direct_absorption_percent": 15.4}, "ground_state": {"method": "r²SCAN+rVV10", "program": "dft", "energy_above_hull_meV_per_atom": 25, "magnetic_order": "none"}, "notes_on_the_results": {"notes": ["Spin–orbit coupling takes much of HSE06's gap, so this spectrum, which lacks it, may be far from the real one.", "Every transition is moved up by 0.62 eV, which makes the least direct gap 1.59 eV, as in HSE06. The band gap in HSE06 is 1.56 eV, and without phonons nothing is absorbed between the two.", "The transition across r²SCAN+rVV10's least direct gap, at a point near k = (0.5, 0, −0.2), is weak: its Kane energy 2|p|²/m is 0.02 eV, as a mean over polarisations. The first transition at that point whose mean Kane energy is 1 eV or more lies 1.32 eV higher.", "Direct absorption that is under 1 per μm, but can still matter in a thick piece, begins at the least direct gap of 1.59 eV.", "Some polarisation reaches 1 per μm at 2.05 eV, and at 2.31 eV all of them do, a spread of 0.26 eV. The first polarisation lies at 18° from c and the last along b, 90° apart.", "Up to 9 eV, the mean ε₂, smoothed by 0.1 eV, has a peak of 17 at 5.0 eV.", "Light of 589 nm lies above the direct gap, so the index there is the real part of a complex one, which we haven't tested and which can change fast with the wavelength. The mean index rises by 0.3638 from 656 to 486 nm, for an Abbe number of 6.5, which doesn't count, since the crystal absorbs at or near those wavelengths.", "Sunlight (AM1.5G) offers 27.0 mA/cm² above the band gap of 1.56 eV, of which a film 500 nm thick on a mirror, with no reflection at its front, absorbs 13.5. With only the radiative loss of a perfect absorber with that gap, a film's efficiency would be 15.4%.", "Spin–orbit coupling, which is left out, narrows the least direct gap by 0.64 eV, and may move the onsets by as much. The absorption at 589 nm could then be much stronger. A solar cell's efficiency could be far from this one."]}, "run_times": {"this_property": ["HSE06 single point with band energies (12 atoms, 48 k-points, bands at 4 k-points): 53 s on 16 vCPUs (AMD EPYC).", "r²SCAN+rVV10 single point with independent-particle optics, 2 runs (12 atoms, 100 k-points): 26 s (1 k-point for the optics, 29 empty bands) and 8.0 min (67 empty bands, k·p interpolation between the k-points) on 16 vCPUs.", "Together these used 2.5 vCPU-hours."]}}